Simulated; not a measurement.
{"formula": "Ag(BF4)Cl", "space_group": "P4/nmm", "property": "a calculation that gave no result", "of": {"calculation": "magnetocrystalline anisotropy", "settings": {"functional": "r2SCAN", "self-consistent": false}}, "method": {"name": "magnetocrystalline anisotropy, for the crystal as relaxed in r²SCAN", "program": "dft"}, "notes": ["The remaining notes are on the crystal's structure and ground state.", "r²SCAN can choose the wrong magnetic order, or give one to a crystal that really has none."], "caution": "The crystal's structure or ground state is in some doubt; see the notes after the results.", "structure": {"origin_choice": 2, "cell": {"a": 6.892, "c": 4.738}, "sites": [["Ag", "2c", 0.25, 0.25, 0.1562], ["B", "2a", 0.75, 0.25, 0], ["Cl", "2c", 0.25, 0.25, 0.6578], ["F", "8i", 0.25, 0.5858, 0.1745]], "relaxed_in": "r²SCAN", "starting_structure": "a calculated one, made by putting other elements into a structure from the Materials Project or the Crystallography Open Database and relaxing it with the learned potential PET-OMat"}, "ground_state": {"method": "r²SCAN", "program": "dft", "energy_above_hull_meV_per_atom": 49, "magnetic_order": "antiferromagnetic"}, "notes_on_the_results": {"notes": ["The anisotropy is not settled, since the spins' response to spin–orbit coupling could not be solved in second variation. Self-consistent runs, which don't need that response, weren't made.", "The remaining notes are on the crystal's structure and ground state.", "In r²SCAN, a gap as narrow as this crystal's is often half the real one, or less."]}, "run_times": {"this_calculation": ["r²SCAN single point with force-theorem magnetic anisotropy, stopped by an error (28 atoms, 32 k-points, spin-polarised): 73 s on 16 vCPUs (Intel Xeon).", "r²SCAN single point (28 atoms, 32 k-points, spin-polarised): 21 s on 16 vCPUs (Intel Xeon).", "pymatgen, Ewald sums of magnetic dipoles: 2 s on 4 vCPUs (AMD EPYC).", "Together these used 25 vCPU-minutes."]}}